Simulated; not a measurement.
{"formula": "PtP2O6", "space_group": "Pmna", "property": "electric field gradients and quadrupole couplings", "method": {"name": "r²SCAN", "program": "dft", "known_error": "In our tests on 74 crystals, 83 quadrupole couplings of various elements lay typically 10% from the measured ones, and within 25% four times in five, though small ones can be far off."}, "notes": ["The gradients are for atoms at rest. Vzz is the tensor's principal value of largest size. A coupling is the size of eQVzz/h, for the isotope's tabulated quadrupole moment Q (Stone, IAEA, INDC(NDS)-0833, 2021). A site's number counts its element's sites in the structure's order.", "Spin–orbit coupling is left out, which can move the gradients at and beside Pt. In our tests it moved some heavy elements' by next to nothing, and Bi's in Bi₂Se₃ by over half.", "The remaining notes are on the crystal's structure and ground state.", "In our tests on compounds of Rh, Ir, Pd, Pt or Au with oxygen or a halogen, the gap in r²SCAN was typically 30 to 50% narrower than HSE06's, which may itself be too wide.", "With spin–orbit coupling a gap in r²SCAN is usually too narrow, so it needn't be nearer the real one than the gap without."], "caution": "Some of these results are doubtful; see the notes after them.", "values": {"sites": {"Pt": {"Vzz_1e21_V_per_m2": null}, "P": {"Vzz_1e21_V_per_m2": -6.0, "asymmetry": 0.87}, "O1": {"Vzz_1e21_V_per_m2": 13.7, "asymmetry": 0.41, "Vzz_axis": "at 25° to its shortest bond (to P)", "isotope": "17O", "quadrupole_coupling_size_MHz": 8.51, "highest_NQR_line_MHz": 2.47}, "O2": {"Vzz_1e21_V_per_m2": 10.6, "asymmetry": 0.58, "Vzz_axis": "at 22° to its shortest bond (to P)", "isotope": "17O", "quadrupole_coupling_size_MHz": 6.54, "highest_NQR_line_MHz": 1.85}}}, "structure": {"cell": {"a": 12.47, "b": 4.584, "c": 4.286}, "sites": [["Pt", "2a", 0, 0, 0], ["P", "4f", 0.1723, 0.5, 0], ["O", "4g", 0.25, 0.3531, 0.25], ["O", "8i", 0.114, 0.264, 0.8277]], "relaxed_in": "r²SCAN", "starting_structure": "a guess, made by putting other elements into another crystal's structure, and relaxing or resizing it with learned potentials"}, "ground_state": {"method": "r²SCAN", "program": "dft", "energy_above_hull_meV_per_atom": 0, "magnetic_order": "none"}, "notes_on_the_results": {"notes": ["In 10²¹ V/m², Vzz comes out as −19.1 (asymmetry 0.06) at Pt. That isn't given as a value, since it's what is left of large parts that cancel, on which our codes have disagreed.", "By Löwdin's projections, O1's p orbital along the axis of Vzz holds 1.47 electrons, and the two across it 1.80 each on average; O2's p orbital along the axis of Vzz holds 1.51 electrons, and the two across it 1.76 each on average. These counts move charge from anions to cations, so they compare only between sites with like neighbours, and to about 0.03 electron. In our tests such counts followed large changes of a gradient, but not always those of about 10%.", "Where the asymmetry is near 1, Vzz's sign and axis say little."]}, "run_times": {"this_property": ["r²SCAN single point with electric field gradients (18 atoms, 168 k-points): 23 s on 4 vCPUs (AMD EPYC).", "r²SCAN single point (18 atoms, 168 k-points): 24 s on 4 vCPUs (AMD EPYC).", "Together these used 3.1 vCPU-minutes."]}}